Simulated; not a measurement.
{"formula": "La5Si3O", "space_group": "I4/mcm", "property": "Raman spectrum", "method": {"name": "harmonic modes at Γ, from force constants by displacements in r²SCAN", "program": "The DFT code, with our own scripts for the modes and their symmetries", "known_error": "In our tests on 8 metals, half of 23 measured Raman lines were met within 2.1%, but three were 13 to 15% off; none of those crystals had an imaginary mode at Γ."}, "notes": ["Only a few kinds of bond are examined in naming a mode's motion, so it may also stretch others.", "The lines' areas aren't calculated.", "Scattering by magnons is left out.", "The k-points can move a metal's low modes far: in our tests a denser mesh raised one by half in one metal, and made a large imaginary one real in another."], "caution": "Some of these results are doubtful; see the notes after them.", "structure": {"cell": {"a": 8.116, "c": 14.296}, "sites": [["La", "4c", 0, 0, 0], ["La", "16l", 0.1638, 0.6638, 0.1478], ["Si", "4a", 0, 0, 0.25], ["Si", "8h", 0.3824, 0.8824, 0], ["O", "4b", 0, 0.5, 0.25]], "relaxed_in": "r²SCAN", "starting_structure": "a calculated one from the Alexandria database"}, "values": {"lines_allowed_by_symmetry": 15, "strongest_line_cm-1": null, "strongest_line_percent_of_area": null, "strongest_line_efficiency_1e-9_per_cm_per_sr": null, "total_efficiency_1e-9_per_cm_per_sr": null, "lines": [{"frequency_cm-1": 66, "symmetry": "B2g", "kinetic_energy_and_motion": "La 95%; shifts La₄O groups"}, {"frequency_cm-1": 68, "symmetry": "Eg", "kinetic_energy_and_motion": "La 95%; shifts La₄O groups"}, {"frequency_cm-1": 82, "symmetry": "B1g", "kinetic_energy_and_motion": "La 100%; bends La₄O groups"}, {"frequency_cm-1": 86, "symmetry": "Eg", "kinetic_energy_and_motion": "La 99%"}, {"frequency_cm-1": 110, "symmetry": "Eg", "kinetic_energy_and_motion": "La 99%"}, {"frequency_cm-1": 111, "symmetry": "A1g", "kinetic_energy_and_motion": "La 76%, Si 24%; bends La₄O groups"}, {"frequency_cm-1": 122, "symmetry": "B2g", "kinetic_energy_and_motion": "La 92%; bends La₄O groups"}, {"frequency_cm-1": 154, "symmetry": "A1g", "kinetic_energy_and_motion": "La 98%; stretches La–O symmetrically"}, {"frequency_cm-1": 174, "symmetry": "A1g", "kinetic_energy_and_motion": "Si 74%, La 26%; stretches La–Si"}, {"frequency_cm-1": 184, "symmetry": "Eg", "kinetic_energy_and_motion": "Si 91%; stretches La–Si"}, {"frequency_cm-1": 203, "symmetry": "B2g", "kinetic_energy_and_motion": "Si 87%; stretches La–Si"}, {"frequency_cm-1": 228, "symmetry": "B1g", "kinetic_energy_and_motion": "Si 100%; stretches La–Si"}, {"frequency_cm-1": 230, "symmetry": "Eg", "kinetic_energy_and_motion": "Si 88%; stretches La–Si"}, {"frequency_cm-1": 280, "symmetry": "Eg", "kinetic_energy_and_motion": "O 78%, Si 19%; stretches La–O antisymmetrically"}, {"frequency_cm-1": 336, "symmetry": "B2g", "kinetic_energy_and_motion": "O 96%; stretches La–O antisymmetrically"}], "optical_modes_by_where_symmetry_allows_them": {"Raman": "3A1g + 2B1g + 4B2g + 6Eg", "infrared": "5A2u + 8Eu", "neither Raman nor infrared": "2A1u + 3A2g + 3B1u + B2u"}}, "ground_state": {"method": "r²SCAN", "program": "dft", "energy_above_hull_meV_per_atom": 18, "magnetic_order": "ferromagnetic"}, "notes_on_the_results": {"notes": ["In r²SCAN the crystal has no gap, so any laser would be in resonance.", "An imaginary frequency means that in r²SCAN the crystal would distort along that vibration. Moving the atoms along the vibration at 47i cm⁻¹ would lower the space group to I422.", "An imaginary mode, A1u at 47i cm⁻¹, isn't Raman-active, and so isn't among the lines.", "Its harmonic spectrum, by frozen waves, has a mode of 48i cm⁻¹ at Γ, so the crystal may distort at 0 K, and all of this is for the undistorted structure. r²SCAN can invent an imaginary mode in a magnetic metal: in our test it gave a stable ferromagnet (hcp Co) a large one, in two programs.", "The remaining notes are on the crystal's structure and ground state.", "DFT often gives a metal weak moments that the real one lacks, so this one's may not be real."]}, "run_times": {"this_property": ["r²SCAN finite-difference Γ-point phonons with their ground state (18 atoms, 200 k-points, spin-polarised): 25 min on 16 vCPUs (Intel Xeon)."]}}